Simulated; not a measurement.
{"formula": "RbAuSe2S", "space_group": "C2/c", "property": "Mössbauer parameters", "of": {"nucleus": "197Au"}, "method": {"name": "r²SCAN+rVV10", "program": "dft", "known_error": "Those of linear gold(I) were 11 to 38% too small, and those of square-planar gold(III) up to 1.9 mm/s off, most of all where the measured one is near zero."}, "notes": ["Spin–orbit coupling is left out, which can move the gradients at and beside Au. In our tests it moved some heavy elements' by next to nothing, and Bi's in Bi₂Se₃ by over half.", "The line was fitted to shifts from −1.47 to +2.45 mm/s, so one outside that range may be further off.", "The remaining notes are on the crystal's structure and ground state.", "The gap in r²SCAN+rVV10 is typically 20 to 30% too narrow, by our tests."], "structure": {"cell": {"a": 6.408, "b": 12.514, "c": 7.55, "beta": 107.02}, "sites": [["Rb", "4e", 0, 0.1627, 0.25], ["Au", "4e", 0, 0.4345, 0.25], ["Se", "8f", 0.246, 0.4194, 0.0621], ["S", "4e", 0, 0.8104, 0.25]], "relaxed_in": "r²SCAN+rVV10", "starting_structure": "a calculated one, made by putting other elements into a structure from the Materials Project or the Crystallography Open Database and relaxing it with the learned potential PET-OMat"}, "values": {"sites": {"Au": {"isomer_shift_mm_per_s": null, "quadrupole_splitting_mm_per_s": -5.2, "Vzz_1e21_V_per_m2": -49.0, "asymmetry": 0.04, "Vzz_axis": "towards a neighbouring Se"}}}, "ground_state": {"method": "r²SCAN+rVV10", "program": "dft", "energy_above_hull_meV_per_atom": 62, "magnetic_order": "none"}, "notes_on_the_results": {"notes": ["The parameters are for atoms at rest. Velocities are for the γ ray of 77.3 keV. The splitting has the sign of eQVzz, for the ground level's tabulated quadrupole moment Q of +547 mb (Stone, IAEA, INDC(NDS)-0833, 2021).", "At Au the isomer shift comes out as +3.31 mm/s.", "By Löwdin's projections in the DFT code, Au's d orbitals hold 9.67 electrons, and dxy + dx²−y² − (dxz + dyz)/2 − dz² is +0.22, with z along the axis of Vzz. These counts move charge from anions to cations, so they compare only between sites with like neighbours, and to about 0.03 electron. A positive imbalance makes Vzz more positive, but uneven p orbitals, which aren't counted, often outweigh it.", "The isomer shift is against a source in Pt, from the density at the nucleus by a straight line that is fitted to the measured shifts of 12 sites. It misses those by nearly a fifth of their range, so the shift isn't given as a value."]}, "run_times": {"this_property": ["r²SCAN+rVV10 single point with electric field gradients (10 atoms, 180 k-points): 15 s on 4 vCPUs (Intel Xeon).", "r²SCAN+rVV10 single point (10 atoms, 180 k-points): 8 s on 16 vCPUs (AMD EPYC).", "Together these used 3.1 vCPU-minutes."]}}